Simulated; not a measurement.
{"formula": "PbTe", "space_group": "Fm-3m", "property": "refractive index and optical absorption", "method": {"name": "r²SCAN with spin–orbit coupling, by independent particles, with the shift that would give HSE06's gap without the coupling, and without excitons, local fields or phonons", "program": "dft"}, "notes": ["Optical spectrum by independent particles, in the DFT code with r²SCAN and spin–orbit coupling, on the structure that r²SCAN+rVV10 relaxed, without excitons, local fields or phonons. Each transition is smeared by 0.1 eV, which limits how well an onset is placed.", "The remaining notes are on the crystal's structure and ground state.", "The ground state's two gaps alone don't show whether spin–orbit coupling has inverted the bands.", "Without spin–orbit coupling, the gap in r²SCAN+rVV10 of a compound of Pb, Bi or Po can be far wider than the real one, as it is in PbTe and Bi₂Te₃.", "With spin–orbit coupling a gap in r²SCAN+rVV10 is usually too narrow, unless the bands are inverted, so it needn't be nearer the real one than the gap without."], "caution": "Some of these results are doubtful; see the notes after them.", "structure": {"cell": {"a": 6.492}, "sites": [["Pb", "4a", 0, 0, 0], ["Te", "4b", 0.5, 0.5, 0.5]], "relaxed_in": "r²SCAN+rVV10", "starting_structure": "a calculated one from the Materials Project"}, "values": {"refractive_index_at_589_nm": null, "onset_of_direct_absorption_at_1_per_μm_eV": null}, "measured": ["The measured band gap is 0.19 eV, at 4 K, taken here to be of the form with space group Fm-3m (quoted by Romero et al., arXiv:0808.3152, 2008).", "The measured electronic permittivity is 33, from the infrared refractive index (quoted by Egerton, thesis, 1968).", "A measured gap includes the effects of vibrations and of spin–orbit coupling, which usually narrow it, and an optical one is lower again by the exciton's binding. Where the gap is indirect, a value that isn't said to be direct or indirect may be the lowest direct gap."], "ground_state": {"method": "r²SCAN+rVV10", "program": "dft", "energy_above_hull_meV_per_atom": 0, "magnetic_order": "none"}, "notes_on_the_results": {"notes": ["Since the unshifted direct gap with the coupling is so narrow, none of the figures in these notes is given as a value.", "Every transition is moved up by 0.10 eV, which without the coupling would make the least direct gap 1.15 eV, as in HSE06. The coupling narrows r²SCAN's least direct gap by 0.95 eV, to 0.10 eV, which the shift makes 0.20 eV. It narrows r²SCAN's band gap by 0.95 eV, and the same change turns the 1.15 eV in HSE06 into 0.20 eV.", "Averaged over polarisations, absorption reaches 1 per μm (10⁴ cm⁻¹) at 0.20 eV, which is at the band gap of 0.20 eV, and 10 per μm at 0.74 eV. At 589 nm (2.10 eV) it is 115 per μm.", "Up to 7 eV, the mean ε₂ has peaks of 59 at 2.1 eV and 4.5 at 6.4 eV.", "With the ions held, the mean permittivity is 68.29 in the static limit, for a long-wave index of 8.26. At 589 nm the refractive index is 5.75. That photon's energy lies above the direct gap, so the index there is the real part of a complex one, and can change fast with the wavelength. The index doesn't rise from 656 nm to 486, where it is 6.54 and 2.52, so it has no Abbe number.", "Sunlight (AM1.5G) offers 69.0 mA/cm² above the band gap of 0.20 eV, of which a film 500 nm thick on a mirror, with no reflection at its front, absorbs 68.3. With only the radiative loss of a perfect absorber with that gap, the film's efficiency would be 1.6%.", "Without the coupling, by the same functional and shift, absorption would reach 1 per μm at 1.34 eV, which is 0.19 eV above its band gap of 1.15 eV; at 589 nm the absorption would be 73 per μm and the index 7.99; the film's efficiency would be 28.0%.", "The shift exceeds the unshifted direct gap with the coupling, so the strength of the absorption near the edge is uncertain. With the coupling the unshifted direct gap is under 0.15 eV. In this sum one k-point at so narrow a gap stands for its whole cell of the mesh, or is missed, so the absorption near the edge and the permittivity can be out several times over.", "The remaining notes are on the crystal's structure and ground state.", "The crystal's relaxation moved far from the starting structure.", "The crystal's relaxation began in space group Pnma with 8 atoms in the primitive cell, and ended within 0.03 Å of the higher symmetry of space group Fm-3m."], "on_the_method": {"known_error": "Our tests don't cover a spectrum that fails its checks."}}, "run_times": {"this_property": ["r²SCAN single point, 2 runs (2 atoms): 1 s (5×5×5 k-mesh) and 1 s (8×8×8 k-mesh) on 4 vCPUs (AMD EPYC).", "r²SCAN single point with band energies, 2 runs (2 atoms, 5×5×5 k-mesh): 1 s (bands at 13 k-points) and 2 s (bands at 47 k-points) on 4 vCPUs (AMD EPYC).", "HSE06 single point with band energies (2 atoms, 6×6×6 k-mesh, bands at 1 k-point): 7 s on 16 vCPUs (AMD EPYC).", "r²SCAN+SOC single point with band energies (2 atoms, 5×5×5 k-mesh, with a search for the band edges): 8 s on 4 vCPUs (AMD EPYC).", "r²SCAN+SOC ground state and band symmetries (2 atoms, 6×6×6 k-mesh): 3 s on 16 vCPUs (AMD EPYC).", "r²SCAN+SOC single point with independent-particle optics (2 atoms, 8×8×8 k-mesh, 24×24×24 k-mesh for the optics, 26 empty bands): 49 s on 16 vCPUs (AMD EPYC).", "r²SCAN single point with independent-particle optics, 2 runs (2 atoms, 13 empty bands): 8 s (6×6×6 k-mesh) and 18 s (8×8×8 k-mesh, 24×24×24 k-mesh for the optics) on 4 vCPUs (AMD EPYC).", "Together these used 18 vCPU-minutes."]}}